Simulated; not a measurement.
{"formula": "Cu2MnCr3O8", "space_group": "R-3m", "property": "electric field gradients and quadrupole couplings", "method": {"name": "r²SCAN+U (U = 3 eV on Cu, 1.7 eV on Mn and 1 eV on Cr)", "program": "dft", "known_error": "In our tests on 74 crystals, none a known magnet or with a U, 83 quadrupole couplings lay typically 10% from the measured ones, but small ones can be far off, and in four salts with nearly degenerate d orbitals Fe's Mössbauer splittings were mostly 1.6 to 3 times too large."}, "notes": ["The gradients are for atoms at rest. Vzz is the tensor's principal value of largest size. A coupling is the size of eQVzz/h, for the isotope's tabulated quadrupole moment Q (Stone, IAEA, INDC(NDS)-0833, 2021). A site's number counts its element's sites in the structure's order.", "The gradients are those of the magnetic state, whose order, uneven filling of the orbitals or slight distortion can give a site a gradient or an asymmetry that the structure's symmetry forbids. Where it makes a site's atoms differ, the largest is given. An NQR line leaves out the hyperfine field of that order, which would split it.", "The remaining notes are on the crystal's structure and ground state.", "r²SCAN+U can choose the wrong magnetic order, or give one to a crystal that really has none."], "caution": "Some of these results are doubtful; see the notes after them.", "values": {"sites": {"Cu": {"Vzz_1e21_V_per_m2": 12.9, "asymmetry": 0.0, "Vzz_axis": "along c (towards a neighbouring O)", "isotope": "63Cu", "quadrupole_coupling_size_MHz": 68.4, "highest_NQR_line_MHz": 34.2}, "Mn": {"Vzz_1e21_V_per_m2": -1.83, "asymmetry": 0.0, "isotope": "55Mn", "quadrupole_coupling_size_MHz": 14.6, "highest_NQR_line_MHz": 4.38}, "Cr": {"Vzz_1e21_V_per_m2": -2.24, "asymmetry": 0.02, "isotope": "53Cr", "quadrupole_coupling_size_MHz": 8.14, "highest_NQR_line_MHz": 4.07}, "O1": {"Vzz_1e21_V_per_m2": 2.64, "asymmetry": 0.0, "isotope": "17O", "quadrupole_coupling_size_MHz": 1.63, "highest_NQR_line_MHz": 0.49}, "O2": {"Vzz_1e21_V_per_m2": 3.45, "asymmetry": 0.17, "isotope": "17O", "quadrupole_coupling_size_MHz": 2.14, "highest_NQR_line_MHz": 0.638}}}, "structure": {"cell": {"a": 5.937, "c": 14.183}, "sites": [["Cu", "6c", 0, 0, 0.3738], ["Mn", "3a", 0, 0, 0], ["Cr", "9d", 0.5, 0, 0.5], ["O", "6c", 0, 0, 0.2365], ["O", "18h", 0.146, 0.854, 0.0852]], "relaxed_in": "r²SCAN+U (U = 3 eV on Cu, 1.7 eV on Mn and 1 eV on Cr)", "starting_structure": "a guess, made by putting other elements into another crystal's structure, and relaxing or resizing it with learned potentials"}, "ground_state": {"method": "r²SCAN+U", "program": "dft", "energy_above_hull_meV_per_atom": 9, "magnetic_order": "ferrimagnetic"}, "notes_on_the_results": {"notes": ["By Löwdin's projections, Cu's d orbitals hold 9.58 electrons, and dxy + dx²−y² − (dxz + dyz)/2 − dz² is +0.32, with z along the axis of Vzz. These counts move charge from anions to cations, so they compare only between sites with like neighbours, and to about 0.03 electron. A positive imbalance makes Vzz more positive, but uneven p orbitals, which aren't counted, often outweigh it.", "At Mn, Cr, O1 and O2, a coarser mesh of k-points may change the gradient by up to a quarter, or by 0.04 × 10²¹ V/m² where it is small.", "The remaining notes are on the crystal's structure and ground state.", "The Cu ions lie on a symmetry axis and, by a rough count from the net moment, may have their d level partly filled, and no run started from a Jahn–Teller distortion that alternates from ion to ion. So r²SCAN+U could have missed a gap that needs such a distortion, or an order of the orbitals or charges.", "The electrons with a U may settle in several states, and this is the lowest that a search found in this cell.", "The ground state's Fermi level lies about 0.3 eV below a gap of about 0.4 eV, with 1 hole between them for every 14 atoms.", "The crystal comes out as a metal with its U, which suits insulators: a U favours moments, and an order of charges or orbitals that would open a gap can be missed."]}, "run_times": {"this_property": ["r²SCAN+U single point with electric field gradients, 2 runs (14 atoms, spin-polarised): 25 s (676 k-points) and 39 s (11×11×11 k-mesh) on 16 vCPUs (AMD EPYC).", "r²SCAN+U single point (14 atoms, 676 k-points, spin-polarised): 39 s on 16 vCPUs (Intel Xeon).", "Together these used 27 vCPU-minutes."]}}